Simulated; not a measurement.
{"formula": "BiO(NO3)", "space_group": "Aem2", "property": "spin–orbit splittings at the band edges", "method": {"name": "r²SCAN with spin–orbit coupling", "program": "dft", "known_error": "In our tests on 11 semiconductors with no atom heavier than tellurium, r²SCAN's split-off energies were typically 5% under the measured ones (in Carrier and Wei, arXiv:cond-mat/0403409), while its gaps are usually too narrow, and its spin splittings have had only one test against measurement (Sakano et al., arXiv:1205.3005)."}, "notes": ["The bands, and so the gap, were made self-consistent with spin–orbit coupling, with no atom moved.", "Coordinates of k are in the reciprocal axes of the conventional cell.", "The remaining notes are on the crystal's structure and ground state.", "Without spin–orbit coupling, a wide gap in r²SCAN+rVV10 of an oxide of Bi is typically within about 10% of the measured edge of absorption.", "With spin–orbit coupling a gap in r²SCAN+rVV10 is usually too narrow, so it needn't be nearer the real one than the gap without."], "caution": "The crystal's structure or ground state is in some doubt; see the notes after the results.", "values": {"r²SCAN_gap_without_the_coupling_eV": 3.36, "r²SCAN_gap_with_the_coupling_eV": 2.87, "valence_top_at": "zone-boundary point k = (0, 0, 1)", "conduction_bottom_at": "near k = (0.5, 0.04, 0.12)", "valence_spin_splitting_meV": 0, "valence_spin_splitting_coefficient_α_eV_Å": "under 0.05", "conduction_spin_splitting_meV": 54}, "structure": {"cell": {"a": 9.434, "b": 5.762, "c": 5.763}, "sites": [["Bi", "4c", 0.1285, 0.25, 0], ["N", "4c", 0.3586, 0.25, 0.3599], ["O", "4a", 0, 0, 0.2079], ["O", "4c", 0.4629, 0.25, 0.4771], ["O", "8d", 0.2975, 0.0626, 0.2906]], "relaxed_in": "r²SCAN+rVV10", "starting_structure": "a calculated one, made by putting other elements into a structure from the Materials Project or the Crystallography Open Database and relaxing it with the learned potential PET-OMat"}, "ground_state": {"method": "r²SCAN+rVV10", "program": "dft", "energy_above_hull_meV_per_atom": 43, "magnetic_order": "none"}, "notes_on_the_results": {"notes": ["Without the coupling, neither edge is a threefold level that lies clear of the other bands, so no split-off energy is given.", "Spins at the valence edge: the band's two branches lie within 1 meV of each other. Near the zone-boundary point k = (0, 0, 1) they have no splitting that is linear in k, or one with a coefficient under 0.05 eV Å. The fit gives about 0.010, which is too small to be resolved here.", "Spins at the conduction edge: the band's two branches lie 54 meV apart. The edge lies 0.144 Å⁻¹ from the zone-boundary point k = (0.5, 0, 0), where time reversal makes them meet, and 29 meV lower than the band there. Near that point they part by 2αk, with α of 0.77 eV Å along [0 1 0] and next to nothing across it. But the edge lies in a direction in which they part far less, so it has been moved by something else, and no linear coefficient describes it.", "The remaining notes are on the crystal's structure and ground state.", "The crystal lies 43 meV per atom above another structure of this formula, one built by analogy with a form of YNO₄, in space group Pcca."]}, "run_times": {"this_property": ["r²SCAN single point, 2 runs (12 atoms): 11 s (64 k-points) and 21 s (256 k-points) on 4 vCPUs (AMD EPYC).", "r²SCAN single point with band energies, 3 runs (12 atoms, 64 k-points): from 12 s (bands at 20 k-points) to 23 s (bands at 80 k-points) on 4 vCPUs (AMD EPYC), summing to 48 s.", "r²SCAN+SOC single point with band energies (12 atoms, 64 k-points, with a search for the band edges over many further k-points): 24 s on 16 vCPUs (AMD EPYC).", "Together these used 12 vCPU-minutes."]}}